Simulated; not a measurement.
{"fragment": "CHOH", "formula": "CH2O", "covered_by": "cod*, 2 in the cell, or 1.3 a nm²", "abbreviations": {"cod": "1,5-cyclooctadiene, C8H12"}, "face": "Ru(0001)", "about": "Part of a network of reactions for the thermal atomic layer deposition of Ru on itself. The slab was cut from the crystal at rev-vdW-DF2's lattice (a = 2.711, c = 4.276 Å), and is 6.4 Å thick, with its lowest 50% of atoms held. In rev-vdW-DF2's tests of this slab with Cl, CO and an adatom, a finer k-mesh than the energies' moved an energy of adsorption by up to 0.01 eV (0.5%), a wider cell (where the site was the same) by 0.01 eV (0.6%), and more held layers by 0.07 eV (3.3%), where the percentages are of those energies' mean size.", "method": "Plane-wave PAW DFT in our DFT code. rev-vdW-DF2 made the structures and vibrations, from starts that learned potentials proposed, and r²SCAN+rVV10, optB88-vdW and RPBE are single points on those structures. optB88-vdW is close kin to rev-vdW-DF2, so their agreement shows little. RPBE has no dispersion, so it binds large fragments too weakly, to the slab and to each other. A star marks what is adsorbed. Energies are electronic, with no zero-point energy unless they say so. PET-MAD ran with D3 dispersion. The slab is Ru100, with its lowest 50 atoms held, in a cell of 1.59 nm² by 25 Å, with a dipole correction. Its k-mesh is 2×2 shifted for structures and 3×3 shifted for energies, which are extrapolated from a Gaussian smearing of 0.2 eV. Each energy had a search for lower electronic states. rev-vdW-DF2's also tested for a magnet, and the other methods have spin only where it found one. In a bond or a structure the slab's atoms are marked (s) and the layer's (l), and z is from the slab's highest atom under the layer alone. Atoms count as bonded within 1.22 times the sum of their covalent radii plus 0.1 Å, and hollows of different stacking aren't told apart. Wavenumbers are with the slab held still, so by the reduced mass the stretch of a bond to one of its atoms is too low, by up to about half where that atom is much the lighter. The layer is held still too, so the stretch of a heavy atom's bond to one of its light atoms can be several times too low. The layer's copies are spectators, and whatever the equation names is added to them. Every structure has that same count, which stay whole on the slab but are arranged anew, and its energy is taken against the layer alone, as its own search arranged it, which needn't be the lowest way. What is added can squeeze the spectators into the rest of a small cell, which can cost more than on a wide face at this coverage. Only a metal atom that is added, bare or in a complex, may bond to spectators, and not if one of its ligands is their like. Any other bond to one counts as another species, and so as another step. Whether such a layer would form, or last at a process's temperature, isn't tested here.", "the_layer_alone_in_rev-vdW-DF2": {"copies_by_their_bonds": {"C to 2 Ru (×4); H to 1 Ru (×4)": 1, "C to 1 Ru (×4); H to 1 Ru (×2)": 1}}, "known_errors": ["Against 9 binding energies of H, O and small molecules on Ru, Rh and Ir, derived from measurements, the mean absolute error was 0.33 eV (29% of the mean size) in rev-vdW-DF2, 0.49 (43%) in r²SCAN+rVV10, 0.33 (29%) in optB88-vdW and 0.29 (25%) in RPBE. In rev-vdW-DF2, all of them were too strong. RPBE's error is mostly that of NH₃ and two alkanes, which it binds too weakly or not at all. In rev-vdW-DF2, 7 differences between them of over 0.2 eV (0.61 on average) were 25% off, and 100% had the right sign. So rev-vdW-DF2 missed our pass mark (0.2 eV and 25%, with differences under 50% off and 85% right in sign). Trends between faces are barely tested. No measured case had a halogen, a precursor or a large ligand, or was on Mo or a compound.", "That check is of clean faces. Among spectators only two values were checked, water's binding among O on Ru and CO's barrier to burning among O on Rh (with 0.44 of a layer, against the measured 0.5), and the mean absolute error was 0.18 eV (20% of the mean size) in rev-vdW-DF2, 0.33 (37%) in r²SCAN+rVV10, 0.18 (21%) in optB88-vdW and 0.27 (30%) in RPBE. These are too few for a pass.", "A lower arrangement may exist. A fragment that is no step's reactant has seldom had such a start.", "Of 161 random states and tops on covered faces, a search twice as long from another seed found one lower by over 0.1 eV for 29 (18%), by 1.12 eV at most, and only a higher one for 25. It found one for 1 of the 2 that had none.", "In 14 random cases with no spin in the narrower cells, VASP's r²SCAN+rVV10 gave the saddles' heights over their two ends within 0.008 eV of this program's on average (1.0% of their mean size), and 0.04 eV at worst."], "search": "The learned potential PET-MAD relaxed 73 starts, and then 32 changes to the lowest. Some were set aside, as it broke up (3 starts). Another learned potential relaxed the lowest again. DFT relaxed 4 of the proposed structures.", "reaction": "CH4(g) + H2O(g) → CHOH* + 2 H2(g)", "its_energy_eV": {"covered": {"rev-vdW-DF2": 1.32, "r²SCAN+rVV10": 1.42, "optB88-vdW": 1.39, "RPBE": 2.15, "range": "0.83 eV, 53% of their mean size (0.10 eV without RPBE)", "signs": "agree"}, "clean": {"rev-vdW-DF2": 1.15, "r²SCAN+rVV10": 1.19, "optB88-vdW": 1.17, "RPBE": 1.98}}, "rise_from_the_clean_face_eV": {"rev-vdW-DF2": 0.17, "r²SCAN+rVV10": 0.23, "optB88-vdW": 0.22, "RPBE": 0.18, "range": "0.06 eV, 30% of their mean size (0.06 eV without RPBE)", "signs": "agree"}, "in_rev-vdW-DF2": {"bonded": "C to 2 Ru; O to 1 Ru", "bonded_on_the_clean_face": "C to 2 Ru; O to 1 Ru", "bonds_to_the_slab_Å": {"C1–Ru(s)": [2.06, 2.07], "O3–Ru(s)": [2.24]}, "own_bonds_Å": {"C1–H2": 1.1, "C1–O3": 1.49, "O3–H4": 0.98}, "bader_charge_e": -0.47, "bader_charges_e": {"C1": -0.03, "H2": 0.03, "O3": -1.01, "H4": 0.54}, "work_function_eV": {"the_layer_alone": 3.68, "with_it": 3.56}, "wavenumbers_cm-1": "175 180 304 393 498 555 604 723 1093 1184 2913 3466", "to_the_nearest_spectators_Å": ["H4–H(l) 2.68", "O3–H(l) 2.68"], "structure_Å": "C1 0.00 0.00 1.12; H2 0.00 -0.68 1.99; O3 0.01 1.40 1.65; H4 0.93 1.57 1.95; Ru(s) -1.36 -0.31 -0.39; Ru(s) 1.38 -0.32 -0.39; Ru(s) 0.03 2.08 -0.49; H(l) 2.03 4.01 2.14; H(l) -1.73 3.02 2.88"}, "notes": ["Some of the clean face's values are from a cell of another width."], "doubts": ["Some of these results are doubtful; see the notes after them."], "notes_on_the_results": {"doubts": ["In rev-vdW-DF2 3 of 4 starts of CHOH* didn't stay as they were. The lowest of those became COH* + H*, 1.08 eV below the given state, which may be short-lived.", "In rev-vdW-DF2 1 of 4 starts of CHOH* on the clean face didn't stay as they were. The lowest of those became COH* + H*, 0.90 eV below the given state, which may be short-lived."]}, "run_times": ["a search for a fragment's layers with the learned potential PET-MAD (260 atoms): 7,534 s on 16 vCPUs (AMD EPYC).", "anneals by molecular dynamics, and relaxations with a learned potential, and not DFT (140 atoms): 61 s on one shared H100.", "relaxations with a learned potential, and not DFT, 2 runs (140 to 144 atoms): 1 to 3 s each on one shared H100.", "rev-vdW-DF2 relaxation of a slab in our DFT code, 9 runs (140 to 144 atoms): 224 to 893 s each on 16 vCPUs (AMD EPYC, Intel Xeon).", "rev-vdW-DF2 single point on a slab in our DFT code, with a search for lower electronic states, 3 runs (140 to 144 atoms): 154 to 1,228 s each on 16 vCPUs (AMD EPYC, Intel Xeon).", "a search for a fragment's poses with the learned potential PET-MAD (104 atoms): 357 s on 16 vCPUs (Intel Xeon).", "a search for a fragment's poses among spectators with the learned potential PET-MAD (144 atoms): 677 s on 16 vCPUs (Intel Xeon).", "r²SCAN+rVV10 single point on a slab in our DFT code, with a search for lower electronic states, 2 runs (140 to 144 atoms): 340 to 619 s each on 16 vCPUs (AMD EPYC).", "optB88-vdW single point on a slab in our DFT code, with a search for lower electronic states, 2 runs (140 to 144 atoms): 165 to 377 s each on 16 vCPUs (AMD EPYC, Intel Xeon).", "RPBE single point on a slab in our DFT code, with a search for lower electronic states, 2 runs (140 to 144 atoms): 106 to 109 s each on 16 vCPUs (AMD EPYC).", "rev-vdW-DF2 force constants of an adsorbate by finite differences in our DFT code (144 atoms): 1,009 s on 16 vCPUs (AMD EPYC)."]}